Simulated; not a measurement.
{"formula": "Y3Pt8In", "space_group": "R3m", "property": "electric field gradients and quadrupole couplings", "method": {"name": "r²SCAN", "program": "dft", "known_error": "These runs use's own PAW data, which differ from the ground state's."}, "notes": ["The gradients are for atoms at rest. Vzz is the tensor's principal value of largest size. A coupling is the size of eQVzz/h, for the isotope's tabulated quadrupole moment Q (Stone, IAEA, INDC(NDS)-0833, 2021). A site's number counts its element's sites in the structure's order.", "Spin–orbit coupling is left out, which can move the gradients at and beside Pt and In. In our tests it moved some heavy elements' by next to nothing, and Bi's in Bi₂Se₃ by over half."], "caution": "Some of these results are doubtful; see the notes after them.", "structure": {"cell": {"a": 5.396, "c": 26.403}, "sites": [["Y", "3a", 0, 0, 0], ["Y", "3a", 0, 0, 0.1283], ["Y", "3a", 0, 0, 0.5134], ["Pt", "3a", 0, 0, 0.317], ["Pt", "3a", 0, 0, 0.8173], ["Pt", "9b", 0.1658, 0.8342, 0.4019], ["Pt", "9b", 0.1679, 0.8321, 0.8998], ["In", "3a", 0, 0, 0.6387]], "relaxed_in": "r²SCAN", "starting_structure": "a calculated one from the Alexandria database"}, "values": {"sites": {"Y1": {"Vzz_1e21_V_per_m2": -0.24, "asymmetry": 0.0}, "Y2": {"Vzz_1e21_V_per_m2": 0.01}, "Y3": {"Vzz_1e21_V_per_m2": 2.77, "asymmetry": 0.0}, "Pt1": {"Vzz_1e21_V_per_m2": -26.7, "asymmetry": 0.0, "Vzz_axis": "along c"}, "Pt2": {"Vzz_1e21_V_per_m2": -25.2, "asymmetry": 0.0, "Vzz_axis": "along c"}, "Pt3": {"Vzz_1e21_V_per_m2": -26.1, "asymmetry": 0.02, "Vzz_axis": "at 36° to its shortest bond (to Pt)"}, "Pt4": {"Vzz_1e21_V_per_m2": -28.0, "asymmetry": 0.27, "Vzz_axis": "at 34° to its shortest bond (to Pt)"}, "In": {"Vzz_1e21_V_per_m2": -2.06, "asymmetry": 0.0, "isotope": "115In", "quadrupole_coupling_size_MHz": 38.5, "highest_NQR_line_MHz": 6.41}}}, "ground_state": {"method": "r²SCAN", "program": "dft", "energy_above_hull_meV_per_atom": 30, "magnetic_order": "none"}, "notes_on_the_results": {"notes": ["By Löwdin's projections in the DFT code, Pt1's d orbitals hold 8.99 electrons, and dxy + dx²−y² − (dxz + dyz)/2 − dz² is +0.08, with z along the axis of Vzz; Pt3's d orbitals hold 8.98 electrons, and dxy + dx²−y² − (dxz + dyz)/2 − dz² is +0.10, with z along the axis of Vzz; Pt4's d orbitals hold 8.97 electrons, and dxy + dx²−y² − (dxz + dyz)/2 − dz² is +0.11, with z along the axis of Vzz. These counts move charge from anions to cations, so they compare only between sites with like neighbours, and to about 0.03 electron. A positive imbalance makes Vzz more positive, but uneven p orbitals, which aren't counted, often outweigh it.", "The gradient at Pt1, Pt2, Pt3 and Pt4 is what is left of large parts that cancel.", "At Y1, Y2, Y3 and In, a coarser mesh of k-points may change the gradient by up to a quarter, or by 0.04 × 10²¹ V/m² where it is small.", "We haven't compared a gradient at Pt1, Pt2, Pt3 and Pt4 with measurement, so the known error doesn't cover it.", "At Y2 the asymmetry comes out as 0.00. Only Vzz is given as a value, and it shows only that the gradient is near zero, since in a metal so small a one may be mostly the k-mesh's noise."]}, "run_times": {"this_property": ["r²SCAN single point with electric field gradients (12 atoms, 864 k-points): 81 s on 4 vCPUs (Intel Xeon).", "r²SCAN single point with electric field gradients on a coarser k-mesh as a check (12 atoms, 500 k-points): 56 s on 4 vCPUs (Intel Xeon).", "r²SCAN single point (12 atoms, 500 k-points): 62 s on 4 vCPUs (AMD EPYC).", "Together these used 13 vCPU-minutes."]}}